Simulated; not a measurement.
{"formula": "Mg8PtAg2", "space_group": "C2/m", "property": "Bader charges", "method": {"name": "r²SCAN, with Bader's analysis of the density", "program": "our DFT code", "known_error": "In our tests on over 100 crystals, our DFT code's and VASP's mean charges of an element differed by 0.01 e in the median, and by about 0.3 e at most, in perchlorates, where our DFT code's match a calculation with all the electrons."}, "notes": ["Sites are numbered by element in the order of the structure's list, and are given only where an element's atoms differ by 0.05 e or more.", "A Bader charge is not an oxidation state: in a salt it's usually smaller, and in an alloy it also counts how the atoms share the space.", "Our own script averages the atoms' charges, and gives any maximum of the density on a bond between two like atoms of a non-metal or metalloid to those atoms.", "Electrons between the atoms, as in an electride, count as an atom's unless the density has a maximum there.", "The values leave out spin–orbit coupling."], "values": {"mean_charges_e": {"Mg": 1.43, "Pt": -4.66, "Ag": -3.38}, "charges_of_unlike_sites_e": {"Mg1": 1.42, "Mg2": 1.45, "Mg3": 1.39, "Mg4": 1.44}, "mean_basin_volumes_Å3": {"Mg": 7.8, "Pt": 55.7, "Ag": 48.4}}, "structure": {"cell": {"a": 15.223, "b": 4.64, "c": 6.606, "beta": 112.73}, "sites": [["Mg", "4i", 0.1075, 0, 0.4272], ["Mg", "4i", 0.1604, 0, 0.9253], ["Mg", "4i", 0.3174, 0, 0.756], ["Mg", "4i", 0.4807, 0, 0.221], ["Pt", "2a", 0, 0, 0], ["Ag", "4i", 0.3175, 0, 0.3273]], "relaxed_in": "r²SCAN", "starting_structure": "a calculated one from the Alexandria database"}, "ground_state": {"method": "r²SCAN", "program": "our DFT code", "energy_above_hull_meV_per_atom": 39, "magnetic_order": "none"}, "run_times": {"this_property": ["Our DFT code, r²SCAN single point with Bader charges (11 atoms, 432 k-points): 21 s on 16 vCPUs (AMD EPYC)."]}}